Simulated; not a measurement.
{"series": "Hyperfine couplings: single H atoms in oxygen vacancies in amorphous In–Ga–Zn oxide (In:Ga:Zn = 3:1:2)", "what_changes": "the site", "about": "These values are gathered from the members' own records, and the series may have further members that aren't given here. A pair of members is compared in the methods that have both. The methods disagree on it if two put it in opposite orders, each by more than any stated margin, and it's otherwise too close to tell if one is within that margin. Signs are counted likewise. A percentage is null where the mean size is within the margin. Agreement between methods doesn't show that they're right.", "quantities": [{"quantity": "the standard deviation of the whole ESR pattern at charge 0 (with one electron trapped on metals), in mT", "methods_and_checks": ["Plane-wave PAW DFT in VASP 6.6.1, with the potentials In_d, Ga_d_GW, Zn, O and H, at 450 eV, in a periodic amorphous cell of about 72 metal atoms, made self-consistent at the one k-point (¼, ¼, ¼). Each run begins with a rough one in PBEsol, which in a charged cell gives a BRMIX warning, as it starts from neutral atoms. Every run is a single point at a structure that r²SCAN relaxed in our DFT code, in a cell that a learned potential had quenched. A defect's structure is a minimum from a search about one site. It needn't be the lowest there, nor its charge the stable one. The cell has one defect for about 100 O, and a uniform background cancels any charge. Its O are matched to the perfect film's by the least movement, which also names any vacant site, and a distance from the defect is from the nearest of that site and its H. r²SCAN and LAK are meta-GGAs, and HSE06 is a screened hybrid. A hyperfine coupling, as ESR or ENDOR sees it, is between the cell's one unpaired electron and a nucleus, with the atoms at rest, scalar relativity and no spin–orbit coupling. It has an isotropic (Fermi contact) part and a dipolar one, and its principal values include both. The core's polarisation is included for O, and left out for the metals. The nuclear g-factors are 5.586 for ¹H, −0.758 for ¹⁷O, 1.231 for ¹¹⁵In, 1.344 for ⁶⁹Ga and 0.350 for ⁶⁷Zn, from PySCF's table. An atom's spin is that within its own sphere, so the atoms' spins add up to less than one, and H's small sphere holds only about 37% of a neutral H atom's. The spread is the share of the atoms over which the spin lies, by the participation ratio of their spins' sizes. The pattern's standard deviation is that in field of all the ESR lines together, resolved splittings included, from the couplings of all the cell's In, Ga and H, taken as those isotopes, over all directions, at a g of 2 and in a much greater field. It isn't one line's width, and where one nucleus gives most of it, ESR may see separate lines. In, Ga and Zn count as bonded to O within 2.65, 2.35 and 2.5 Å, and to H within 2.45, 2.2 and 2.25, and H to O within 1.3. Such a form is almost never the stable one, and many sites have none. Of about 2,100, 99% lay over the mean of the two neighbouring charges in HSE06, and a neutral H atom by 1.7 to 3.2 eV. In eight small radicals in r²SCAN, each element's largest principal values were on average within 3% of those of PySCF with all electrons. In another, whose spin lies in a p orbital of O, r²SCAN's isotropic part there was 50% too large, and HSE06's 4%. At a Zn with spin in its d shell, the core's term that is left out can exceed the isotropic coupling. In six defects' cells in r²SCAN, four k-points moved the largest isotropic coupling by at most 3%, though in three the gap closed, so a larger cell, which wasn't tried, might not hold the electron so. LAK's and HSE06's values are at r²SCAN's structure, and would differ at their own. No second code has repeated a film. Against the largest principal values at ten nuclei, of interstitial Zn in ZnSe, H in CaF₂, muonium in MgO and the radicals ZnH, GaO and InO, HSE06's median miss was 5%, with eight within 30%, which passes our bars of 15% and three quarters. r²SCAN's was 5%, and LAK's 6%. But the only Ga and In among them, in GaO and InO, were 46 and 68% too small in HSE06, 30 and 44% in r²SCAN, and 10 and 12% in LAK. We found no measured coupling of a vacancy, or in a film."], "members": [{"member": "cell 2, site 145", "note": "Its form is shallow in r²SCAN, and may ionise in a larger cell.", "r²SCAN": 700.3, "LAK": 746.5, "HSE06": 747.9}, {"member": "cell 2, site 148", "note": "Its form is shallow in r²SCAN, and may ionise in a larger cell. Its form lies over another that a wider search found at its site.", "r²SCAN": 618.3, "LAK": 669.1, "HSE06": 712.7}, {"member": "cell 3, site 135"}, {"member": "cell 4, site 139", "note": "Its form is shallow in r²SCAN, and may ionise in a larger cell.", "r²SCAN": 84.5, "LAK": 88.0, "HSE06": 91.6}, {"member": "cell 6, site 90", "note": "Its form is shallow in r²SCAN, and may ionise in a larger cell."}, {"member": "cell 7, site 112", "note": "Its form lies over another that a wider search found at its site."}, {"member": "cell 7, site 147", "note": "Its form is shallow in r²SCAN, and may ionise in a larger cell.", "r²SCAN": 310.0, "LAK": 314.7, "HSE06": 329.5}]}, {"quantity": "¹H's isotropic coupling at an H that isn't a hydroxyl's at charge 0 (with one electron trapped on metals), in MHz", "methods_and_checks": ["Plane-wave PAW DFT in VASP 6.6.1, with the potentials In_d, Ga_d_GW, Zn, O and H, at 450 eV, in a periodic amorphous cell of about 72 metal atoms, made self-consistent at the one k-point (¼, ¼, ¼). Each run begins with a rough one in PBEsol, which in a charged cell gives a BRMIX warning, as it starts from neutral atoms. Every run is a single point at a structure that r²SCAN relaxed in our DFT code, in a cell that a learned potential had quenched. A defect's structure is a minimum from a search about one site. It needn't be the lowest there, nor its charge the stable one. The cell has one defect for about 100 O, and a uniform background cancels any charge. Its O are matched to the perfect film's by the least movement, which also names any vacant site, and a distance from the defect is from the nearest of that site and its H. r²SCAN and LAK are meta-GGAs, and HSE06 is a screened hybrid. A hyperfine coupling, as ESR or ENDOR sees it, is between the cell's one unpaired electron and a nucleus, with the atoms at rest, scalar relativity and no spin–orbit coupling. It has an isotropic (Fermi contact) part and a dipolar one, and its principal values include both. The core's polarisation is included for O, and left out for the metals. The nuclear g-factors are 5.586 for ¹H, −0.758 for ¹⁷O, 1.231 for ¹¹⁵In, 1.344 for ⁶⁹Ga and 0.350 for ⁶⁷Zn, from PySCF's table. An atom's spin is that within its own sphere, so the atoms' spins add up to less than one, and H's small sphere holds only about 37% of a neutral H atom's. The spread is the share of the atoms over which the spin lies, by the participation ratio of their spins' sizes. The pattern's standard deviation is that in field of all the ESR lines together, resolved splittings included, from the couplings of all the cell's In, Ga and H, taken as those isotopes, over all directions, at a g of 2 and in a much greater field. It isn't one line's width, and where one nucleus gives most of it, ESR may see separate lines. In, Ga and Zn count as bonded to O within 2.65, 2.35 and 2.5 Å, and to H within 2.45, 2.2 and 2.25, and H to O within 1.3. Such a form is almost never the stable one, and many sites have none. Of about 2,100, 99% lay over the mean of the two neighbouring charges in HSE06, and a neutral H atom by 1.7 to 3.2 eV. In eight small radicals in r²SCAN, each element's largest principal values were on average within 3% of those of PySCF with all electrons. In another, whose spin lies in a p orbital of O, r²SCAN's isotropic part there was 50% too large, and HSE06's 4%. At a Zn with spin in its d shell, the core's term that is left out can exceed the isotropic coupling. In six defects' cells in r²SCAN, four k-points moved the largest isotropic coupling by at most 3%, though in three the gap closed, so a larger cell, which wasn't tried, might not hold the electron so. LAK's and HSE06's values are at r²SCAN's structure, and would differ at their own. No second code has repeated a film. Against the largest principal values at ten nuclei, of interstitial Zn in ZnSe, H in CaF₂, muonium in MgO and the radicals ZnH, GaO and InO, HSE06's median miss was 5%, with eight within 30%, which passes our bars of 15% and three quarters. r²SCAN's was 5%, and LAK's 6%. But the only Ga and In among them, in GaO and InO, were 46 and 68% too small in HSE06, 30 and 44% in r²SCAN, and 10 and 12% in LAK. We found no measured coupling of a vacancy, or in a film."], "members": [{"note": "Its form is shallow in r²SCAN, and may ionise in a larger cell.", "r²SCAN": 104.0, "LAK": 98.0}, {"note": "Its form is shallow in r²SCAN, and may ionise in a larger cell. Its form lies over another that a wider search found at its site.", "r²SCAN": 65.0, "LAK": 56.0, "HSE06": 57.0}, {"note": "Its form is shallow in r²SCAN, and may ionise in a larger cell.", "LAK": 98.0, "HSE06": 96.0}, {"note": "Its form is shallow in r²SCAN, and may ionise in a larger cell."}, {"note": "Its form lies over another that a wider search found at its site."}, {"note": "Its form is shallow in r²SCAN, and may ionise in a larger cell.", "r²SCAN": 103.0, "LAK": 92.0, "HSE06": 98.0}]}, {"quantity": "¹¹⁵In's isotropic coupling at the metal with the most spin at charge 0 (with one electron trapped on metals), in MHz", "methods_and_checks": ["Plane-wave PAW DFT in VASP 6.6.1, with the potentials In_d, Ga_d_GW, Zn, O and H, at 450 eV, in a periodic amorphous cell of about 72 metal atoms, made self-consistent at the one k-point (¼, ¼, ¼). Each run begins with a rough one in PBEsol, which in a charged cell gives a BRMIX warning, as it starts from neutral atoms. Every run is a single point at a structure that r²SCAN relaxed in our DFT code, in a cell that a learned potential had quenched. A defect's structure is a minimum from a search about one site. It needn't be the lowest there, nor its charge the stable one. The cell has one defect for about 100 O, and a uniform background cancels any charge. Its O are matched to the perfect film's by the least movement, which also names any vacant site, and a distance from the defect is from the nearest of that site and its H. r²SCAN and LAK are meta-GGAs, and HSE06 is a screened hybrid. A hyperfine coupling, as ESR or ENDOR sees it, is between the cell's one unpaired electron and a nucleus, with the atoms at rest, scalar relativity and no spin–orbit coupling. It has an isotropic (Fermi contact) part and a dipolar one, and its principal values include both. The core's polarisation is included for O, and left out for the metals. The nuclear g-factors are 5.586 for ¹H, −0.758 for ¹⁷O, 1.231 for ¹¹⁵In, 1.344 for ⁶⁹Ga and 0.350 for ⁶⁷Zn, from PySCF's table. An atom's spin is that within its own sphere, so the atoms' spins add up to less than one, and H's small sphere holds only about 37% of a neutral H atom's. The spread is the share of the atoms over which the spin lies, by the participation ratio of their spins' sizes. The pattern's standard deviation is that in field of all the ESR lines together, resolved splittings included, from the couplings of all the cell's In, Ga and H, taken as those isotopes, over all directions, at a g of 2 and in a much greater field. It isn't one line's width, and where one nucleus gives most of it, ESR may see separate lines. In, Ga and Zn count as bonded to O within 2.65, 2.35 and 2.5 Å, and to H within 2.45, 2.2 and 2.25, and H to O within 1.3. Such a form is almost never the stable one, and many sites have none. Of about 2,100, 99% lay over the mean of the two neighbouring charges in HSE06, and a neutral H atom by 1.7 to 3.2 eV. In eight small radicals in r²SCAN, each element's largest principal values were on average within 3% of those of PySCF with all electrons. In another, whose spin lies in a p orbital of O, r²SCAN's isotropic part there was 50% too large, and HSE06's 4%. At a Zn with spin in its d shell, the core's term that is left out can exceed the isotropic coupling. In six defects' cells in r²SCAN, four k-points moved the largest isotropic coupling by at most 3%, though in three the gap closed, so a larger cell, which wasn't tried, might not hold the electron so. LAK's and HSE06's values are at r²SCAN's structure, and would differ at their own. No second code has repeated a film. Against the largest principal values at ten nuclei, of interstitial Zn in ZnSe, H in CaF₂, muonium in MgO and the radicals ZnH, GaO and InO, HSE06's median miss was 5%, with eight within 30%, which passes our bars of 15% and three quarters. r²SCAN's was 5%, and LAK's 6%. But the only Ga and In among them, in GaO and InO, were 46 and 68% too small in HSE06, 30 and 44% in r²SCAN, and 10 and 12% in LAK. We found no measured coupling of a vacancy, or in a film."], "members": [{"member": "cell 2, site 145, In 9 (3 O and 1 H)", "note": "Its form is shallow in r²SCAN, and may ionise in a larger cell.", "r²SCAN": 6821.0, "LAK": 7273.0, "HSE06": 7286.0}, {"member": "cell 2, site 148, In 11 (5 O and 1 H)", "note": "Its form is shallow in r²SCAN, and may ionise in a larger cell. Its form lies over another that a wider search found at its site.", "r²SCAN": 6012.0, "LAK": 6510.0, "HSE06": 6935.0}, {"member": "cell 6, site 90, In 26 (3 O and 1 H)", "note": "Its form is shallow in r²SCAN, and may ionise in a larger cell."}, {"member": "cell 7, site 147, In 23 (4 O and 1 H)", "note": "Its form is shallow in r²SCAN, and may ionise in a larger cell.", "r²SCAN": 2301.0, "LAK": 2300.0, "HSE06": 2465.0}]}, {"quantity": "⁶⁹Ga's isotropic coupling at the metal with the most spin at charge 0 (with one electron trapped on metals), in MHz", "methods_and_checks": ["Plane-wave PAW DFT in VASP 6.6.1, with the potentials In_d, Ga_d_GW, Zn, O and H, at 450 eV, in a periodic amorphous cell of about 72 metal atoms, made self-consistent at the one k-point (¼, ¼, ¼). Each run begins with a rough one in PBEsol, which in a charged cell gives a BRMIX warning, as it starts from neutral atoms. Every run is a single point at a structure that r²SCAN relaxed in our DFT code, in a cell that a learned potential had quenched. A defect's structure is a minimum from a search about one site. It needn't be the lowest there, nor its charge the stable one. The cell has one defect for about 100 O, and a uniform background cancels any charge. Its O are matched to the perfect film's by the least movement, which also names any vacant site, and a distance from the defect is from the nearest of that site and its H. r²SCAN and LAK are meta-GGAs, and HSE06 is a screened hybrid. A hyperfine coupling, as ESR or ENDOR sees it, is between the cell's one unpaired electron and a nucleus, with the atoms at rest, scalar relativity and no spin–orbit coupling. It has an isotropic (Fermi contact) part and a dipolar one, and its principal values include both. The core's polarisation is included for O, and left out for the metals. The nuclear g-factors are 5.586 for ¹H, −0.758 for ¹⁷O, 1.231 for ¹¹⁵In, 1.344 for ⁶⁹Ga and 0.350 for ⁶⁷Zn, from PySCF's table. An atom's spin is that within its own sphere, so the atoms' spins add up to less than one, and H's small sphere holds only about 37% of a neutral H atom's. The spread is the share of the atoms over which the spin lies, by the participation ratio of their spins' sizes. The pattern's standard deviation is that in field of all the ESR lines together, resolved splittings included, from the couplings of all the cell's In, Ga and H, taken as those isotopes, over all directions, at a g of 2 and in a much greater field. It isn't one line's width, and where one nucleus gives most of it, ESR may see separate lines. In, Ga and Zn count as bonded to O within 2.65, 2.35 and 2.5 Å, and to H within 2.45, 2.2 and 2.25, and H to O within 1.3. Such a form is almost never the stable one, and many sites have none. Of about 2,100, 99% lay over the mean of the two neighbouring charges in HSE06, and a neutral H atom by 1.7 to 3.2 eV. In eight small radicals in r²SCAN, each element's largest principal values were on average within 3% of those of PySCF with all electrons. In another, whose spin lies in a p orbital of O, r²SCAN's isotropic part there was 50% too large, and HSE06's 4%. At a Zn with spin in its d shell, the core's term that is left out can exceed the isotropic coupling. In six defects' cells in r²SCAN, four k-points moved the largest isotropic coupling by at most 3%, though in three the gap closed, so a larger cell, which wasn't tried, might not hold the electron so. LAK's and HSE06's values are at r²SCAN's structure, and would differ at their own. No second code has repeated a film. Against the largest principal values at ten nuclei, of interstitial Zn in ZnSe, H in CaF₂, muonium in MgO and the radicals ZnH, GaO and InO, HSE06's median miss was 5%, with eight within 30%, which passes our bars of 15% and three quarters. r²SCAN's was 5%, and LAK's 6%. But the only Ga and In among them, in GaO and InO, were 46 and 68% too small in HSE06, 30 and 44% in r²SCAN, and 10 and 12% in LAK. We found no measured coupling of a vacancy, or in a film."], "members": [{"member": "cell 4, site 139, Ga 42 (4 O)", "note": "Its form is shallow in r²SCAN, and may ionise in a larger cell.", "r²SCAN": 1814.0, "LAK": 1883.0, "HSE06": 1869.0}, {"note": "Its form lies over another that a wider search found at its site."}]}]}